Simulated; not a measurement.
{"title": "Dissociative adsorption, on bare Pt(111): H₂O dissociates at a bond to H", "sort": "dissociative adsorption", "process": "Steps of this sort occur in chemical vapour and atomic layer deposition. These molecules and this surface are one of many combinations that were calculated for comparison, and need not be a working process.", "equation": "H₂O → OH* + H*", "notation": "A star marks what is bound to the surface.", "surface": "bare Pt(111)", "molecules": ["H₂O, water"], "series": [{"series": "on several surfaces: H₂O dissociates at a bond to H", "what_changes": "the surface", "here": "bare Pt(111)"}, {"series": "on bare Pt(111): HY dissociates at a bond to H", "what_changes": "the molecule HY", "here": "H₂O"}], "method": {"slab": "The slab was cut from the bulk crystal, with 4 atomic layers. The lowest 2 are held at the bulk's places. The cell has r²SCAN+rVV10's own lattice constants. For this record DFT relaxed all but the 32 held atoms of the slab's 64 (Pt₆₄), in a periodic cell of 11.10 by 11.10 Å at 120° (1.07 nm²) that is 22.5 Å high.", "dft": "Plane-wave PAW DFT in our DFT code, with a cutoff of 570 eV (around which the plane waves fade out), a 3×3 mesh of k-points centred on Γ, Gaussian smearing of 0.2 eV and a dipole correction. Each gas is one molecule in a box, at the same cutoff. Structures were converged on r²SCAN+rVV10's own forces, to 0.03 eV/Å unless a doubt says otherwise, by our optimiser, in which a learned potential only chooses the next point. Each energy is then a single point with a search for lower electronic states, magnetic ones included. The values in rev-vdW-DF2 and RPBE are such single points on r²SCAN+rVV10's structures, and not those methods' own minima or saddles. RPBE has no dispersion term, so can put a state that dispersion binds, as it does a large adsorbed molecule, far too high.", "search": "Paths were searched with the potential PET-MAD (PET-MAD-S 1.6, learned from r²SCAN without spin), with D3(BJ) added. From 2 choices of reacting atoms it relaxed 202 poses with the bonds half made, tried to climb from 14 of them to saddles, and drove the bonds from 20 other starts, and found 34 paths, repeats included. The choices were of these sorts: over one Pt atom; with the molecule's H brought to a Pt atom bonded to nine Pt, and its O to a Pt atom bonded to nine Pt. A second learned potential made 131 further searches for saddles and relaxed 200 poses of the adsorbed gas. 4 of the lowest paths were then tried in DFT. The record gives one that runs downhill from the gas if there is one, and otherwise the lowest, preferring those without side reactions. Each saddle has a negative curvature in DFT, and was followed down on both sides. A lower path, or another reaction altogether, may exist. Any barrier between the gas and the path's start wasn't searched for in DFT.", "zero_point_terms": "They are harmonic, from the vibrations of 5 atoms at and around the reacting bonds, with all the others held. Each is for r²SCAN+rVV10's own states, and needn't suit a method whose value is between others.", "warnings": "The optimiser's points go through the program's interface for dynamics, which can warn of a trajectory's energy whenever the search jumps to an unrelated structure. A real change of electronic state at a given structure shows against its single point, and is then listed as a doubt."}, "known_errors": ["This sort of step missed our check against measurements. Against 10 barriers from the gas to the dissociation of H₂, CH₄ and NH₃ on elemental metals, derived from experiments, r²SCAN+rVV10 was off by 0.34 eV on average (55% of their mean size), and too low in 9. Of 24 differences over 0.3 eV between those cases, r²SCAN+rVV10 had the right sign in 24, and was off by 0.26 eV (35%) on average. Most of the references are for a rigid face, where ours relaxes. That of H₂ on Ru is on the way in from the gas, where ours is a later saddle. No precursor was checked.", "In 97 random steps of this kind, searched with one potential, a second search with twice the tries found a path more than 0.1 eV lower, or one with no barrier, in 16, where barriers averaged 0.9 eV. Three slower ones hadn't ended, and neither search can find a mechanism that wasn't among its routes.", "On our structures, mostly of non-metals, VASP's single points repeated 133 of r²SCAN+rVV10's barriers to 0.008 eV on average (1% of their mean size), and 159 reaction energies to 0.012 eV (1%). A finer k-mesh moved such values by under 0.01 eV on average (under 1%), and by 0.17 eV at most.", "Energies are electronic ones, extrapolated to no smearing, with no zero-point, thermal or entropy terms and no spin–orbit coupling. They hold for this slab and coverage, and the slab's size wasn't varied for this case."], "doubts": ["Some of these results are doubtful; see the notes after them."], "reacting_bonds": {"site_and_mechanism": "with the molecule's H brought to a Pt atom bonded to nine Pt, and its O to a Pt atom bonded to nine Pt", "bonds_to_break": ["H66–O65"], "pairs_that_the_search_drew_together": ["H66–Pt60", "O65–Pt57"]}, "outcome": "One saddle was found on the path.", "values": [{"quantity": "barrier", "definition": "The energy of the saddle less that of the path's start.", "eV": {"r²SCAN+rVV10": 0.92, "rev-vdW-DF2": 0.9, "RPBE": 0.98}, "agreement": "The slab's 2 methods with dispersion span 0.02 eV, or 2% of r²SCAN+rVV10's value.", "zero_point_term_to_add_eV": {"r²SCAN+rVV10": -0.15}}, {"quantity": "saddle's energy from the gas", "definition": "The energy of the saddle less that of the reactants apart. It's negative where the saddle lies below the gas's level.", "eV": {"r²SCAN+rVV10": 0.41, "rev-vdW-DF2": 0.53, "RPBE": 1.03}, "agreement": "The slab's 2 methods with dispersion agree on the sign, and span 0.12 eV, or 29% of r²SCAN+rVV10's value. RPBE, without dispersion, has the same sign as r²SCAN+rVV10.", "zero_point_term_to_add_eV": {"r²SCAN+rVV10": -0.08}}, {"quantity": "reverse barrier", "definition": "The energy of the saddle less that of the path's end.", "eV": {"r²SCAN+rVV10": 0.24, "rev-vdW-DF2": 0.17, "RPBE": 0.2}, "agreement": "The slab's 2 methods with dispersion span 0.07 eV, or 29% of r²SCAN+rVV10's value.", "zero_point_term_to_add_eV": {"r²SCAN+rVV10": -0.02}}, {"quantity": "largest rise", "definition": "Each method's own largest rise from one state to a later one, between the reactants and the products, among the states that it calculated. In r²SCAN+rVV10 it's from the path's start to the saddle.", "eV": {"r²SCAN+rVV10": 0.92, "rev-vdW-DF2": 0.9, "RPBE": 1.03}, "agreement": "The slab's 2 methods with dispersion span 0.02 eV, or 2% of r²SCAN+rVV10's value.", "zero_point_term_to_add_eV": {"r²SCAN+rVV10": -0.15}}, {"quantity": "adsorption energy", "definition": "The energy of the path's start less that of the reactants apart. It's negative where the gas binds, before it reacts. Only places near the reacting sites were searched.", "eV": {"r²SCAN+rVV10": -0.51, "rev-vdW-DF2": -0.37, "RPBE": 0.05}, "agreement": "The slab's 2 methods with dispersion agree on the sign, and span 0.14 eV, or 27% of r²SCAN+rVV10's value. RPBE, without dispersion, has the opposite sign to r²SCAN+rVV10.", "zero_point_term_to_add_eV": {"r²SCAN+rVV10": 0.08}}, {"quantity": "reaction energy", "definition": "The energy of the path's end less that of the reactants apart. It's negative where the step releases energy. The product is the minimum in which this path ends, and may not be the lowest.", "eV": {"r²SCAN+rVV10": 0.17, "rev-vdW-DF2": 0.36, "RPBE": 0.83}, "agreement": "The slab's 2 methods with dispersion agree on the sign, and span 0.19 eV, or 112% of r²SCAN+rVV10's value. RPBE, without dispersion, has the same sign as r²SCAN+rVV10.", "zero_point_term_to_add_eV": {"r²SCAN+rVV10": -0.05}}, {"quantity": "reaction energy to the lowest product found", "definition": "The same equation's energy, to the lowest product of a separate search over sites and conformers, which a learned potential proposed and DFT relaxed. No path to that product was calculated. This case's series take this value. Its route or site, before it relaxed: over one Pt atom. In it O65 is bonded to H67, Pt56 and Pt60; H66 is bonded to Pt49, Pt61 and Pt64. It's the lower of the two in r²SCAN+rVV10, but in RPBE the product of the plain reaction energy lies lower.", "eV": {"r²SCAN+rVV10": 0.06, "rev-vdW-DF2": 0.32, "RPBE": 0.94}, "agreement": "The slab's 2 methods with dispersion agree on the sign, and span 0.26 eV. RPBE, without dispersion, has the same sign as r²SCAN+rVV10."}], "rate_constants": {"about": "log₁₀ of rates in s⁻¹ over one saddle at one site, by harmonic transition-state theory. Each takes its method's energies, and r²SCAN+rVV10's quantum vibrations of the atoms that the zero-point terms cover, with those under 50 cm⁻¹ raised to that. The spread is that of the methods with dispersion. It isn't the whole error, since tunnelling, other paths, anharmonic motion and the other atoms' entropy are left out. None is given where a barrier is too low for the theory, or from a molecule that the method binds by under 3kT. They haven't been checked against measurements, and aren't rates of growth or etching.", "tables": [{"of": "From the gas over the saddle. It's for a free site and an ideal gas at 1 Torr, and holds while adsorbed molecules mostly desorb again. None is given where they would mostly fill the site.", "rates": [{"celsius": 100, "log10_per_second": {"r²SCAN+rVV10": -2.0, "rev-vdW-DF2": -3.7, "RPBE": -10.5}, "spread_in_decades": 1.7}, {"celsius": 200, "log10_per_second": {"r²SCAN+rVV10": -1.1, "rev-vdW-DF2": -2.4, "RPBE": -7.8}, "spread_in_decades": 1.3}, {"celsius": 300, "log10_per_second": {"r²SCAN+rVV10": -0.5, "rev-vdW-DF2": -1.6, "RPBE": -6.0}, "spread_in_decades": 1.1}, {"celsius": 400, "log10_per_second": {"r²SCAN+rVV10": 0.0, "rev-vdW-DF2": -0.9, "RPBE": -4.7}, "spread_in_decades": 0.9}]}, {"of": "From the path's start over the saddle. The molecule can desorb instead, so this doesn't rank gases by how readily they react.", "rates": [{"celsius": 100, "log10_per_second": {"r²SCAN+rVV10": 1.2, "rev-vdW-DF2": 1.5, "RPBE": null}, "spread_in_decades": 0.3}, {"celsius": 200, "log10_per_second": {"r²SCAN+rVV10": 3.4, "rev-vdW-DF2": 3.6, "RPBE": null}, "spread_in_decades": 0.2}, {"celsius": 300, "log10_per_second": {"r²SCAN+rVV10": 4.8, "rev-vdW-DF2": 5.0, "RPBE": null}, "spread_in_decades": 0.2}, {"celsius": 400, "log10_per_second": {"r²SCAN+rVV10": 5.8, "rev-vdW-DF2": 6.0, "RPBE": null}, "spread_in_decades": 0.2}]}, {"of": "Backwards from the path's end over the saddle.", "rates": [{"celsius": 100, "log10_per_second": {"r²SCAN+rVV10": 8.8, "rev-vdW-DF2": 9.8, "RPBE": 9.4}, "spread_in_decades": 1.0}, {"celsius": 200, "log10_per_second": {"r²SCAN+rVV10": 9.4, "rev-vdW-DF2": 10.2, "RPBE": 9.8}, "spread_in_decades": 0.8}, {"celsius": 300, "log10_per_second": {"r²SCAN+rVV10": 9.8, "rev-vdW-DF2": 10.4, "RPBE": 10.1}, "spread_in_decades": 0.6}, {"celsius": 400, "log10_per_second": {"r²SCAN+rVV10": 10.0, "rev-vdW-DF2": 10.6, "RPBE": 10.3}, "spread_in_decades": 0.6}]}]}, "states": {"about": "All of these are r²SCAN+rVV10's, unless a key names another method. An atom's number is its place in the cell, and a bonded neighbour is any atom within about 1.3 times the sum of the covalent radii, which at a saddle can be a mere contact. Energies count from the surface before the step, with any arriving gas far away. An imaginary wavenumber is from DFT's curvature along a direction that the optimiser's model gave, so its size is a lower limit. Stiff vibrations are the harmonic ones above 1300 cm⁻¹, of the atoms around the reacting bonds alone. Where a molecule has no bound empty level, its LUMO is a state of its box. A d band's centre is taken from 10 eV below the Fermi level to 5 eV above. The dipole is the whole cell's, and is positive where its positive end is on top.", "in_order": [{"state": "the surface before the step", "is": "a minimum", "bonded_neighbours_Å": {"Pt57": "9 Pt at 2.78 to 2.79", "Pt60": "9 Pt at 2.77 to 2.79"}, "bader_charges_e": {"Pt57": -0.05, "Pt60": -0.05}, "work_function_eV": 5.82, "d_band_centres_from_the_fermi_level_eV": {"Pt57": -2.42, "Pt60": -2.42}, "dipole_e_Å": 0.0}, {"state": "the arriving gas", "is": "a molecule of H₂O", "lengths_Å": {"H66–O65": 0.96}, "stiff_vibrations_per_cm": [1642, 3810, 3912], "bonded_neighbours_Å": {"O65": "H66 0.96, H67 0.96", "H66": "O65 0.96"}, "bader_charges_e": {"O65": -1.14, "H66": 0.57}, "homo_lumo_gap_eV": {"r²SCAN+rVV10": 7.22}}, {"state": "the path's start", "is": "a minimum", "energy_eV": -0.51, "lengths_Å": {"H66–O65": 0.97, "H66–Pt60": 3.05, "O65–Pt57": 2.32}, "stiff_vibrations_per_cm": [1600, 3676, 3774], "bonded_neighbours_Å": {"Pt57": "O65 2.32, 9 Pt at 2.78 to 2.81", "Pt60": "9 Pt at 2.75 to 2.80", "O65": "H67 0.97, H66 0.97, Pt57 2.32", "H66": "O65 0.97"}, "bader_charges_e": {"Pt57": 0.09, "Pt60": -0.1, "O65": -1.11, "H66": 0.6, "sum over the atoms from the gas": 0.1}, "work_function_eV": 5.28, "dipole_e_Å": 0.31}, {"state": "the saddle", "is": "a saddle", "energy_eV": 0.41, "lengths_Å": {"H66–O65": 1.62, "H66–Pt60": 1.62, "O65–Pt57": 2.04}, "imaginary_wavenumber_per_cm": 520, "stiff_vibrations_per_cm": [1561, 3716], "bonded_neighbours_Å": {"Pt57": "O65 2.04, 9 Pt at 2.76 to 2.88", "Pt60": "H66 1.62, 9 Pt at 2.76 to 2.86", "O65": "H67 0.97, Pt57 2.04", "H66": "Pt60 1.62"}, "bader_charges_e": {"Pt57": 0.26, "Pt60": -0.1, "O65": -0.94, "H66": 0.22, "sum over the atoms from the gas": -0.15}, "work_function_eV": 5.75, "dipole_e_Å": 0.04}, {"state": "the path's end", "is": "a minimum", "energy_eV": 0.17, "lengths_Å": {"H66–O65": 3.01, "H66–Pt60": 1.54, "O65–Pt57": 1.97}, "stiff_vibrations_per_cm": [2318, 3731], "bonded_neighbours_Å": {"Pt57": "O65 1.97, 9 Pt at 2.79 to 2.85", "Pt60": "H66 1.54, 9 Pt at 2.76 to 2.86", "O65": "H67 0.97, Pt57 1.97", "H66": "Pt60 1.54"}, "bader_charges_e": {"Pt57": 0.3, "Pt60": -0.02, "O65": -0.94, "H66": 0.05, "sum over the atoms from the gas": -0.33}, "work_function_eV": 5.83, "dipole_e_Å": -0.01}]}, "structures": {"about": "Positions in Å of the reacting groups and the atoms that hold them, with the vacuum along +z. The slab is periodic in its plane, so two bonded atoms may be printed a cell apart. The minima and saddles are r²SCAN+rVV10's.", "the path's start": "Pt57 5.53 6.42 12.82; Pt60 6.94 4.00 12.79; O65 5.65 6.39 15.14; H66 6.04 5.51 15.28; H67 6.37 7.01 15.30", "the saddle": "Pt57 5.50 6.48 12.89; Pt60 6.93 4.05 12.89; O65 5.74 6.05 14.86; H66 6.52 4.75 14.30; H67 6.45 6.63 15.18", "the path's end": "Pt57 5.53 6.42 12.90; Pt60 6.95 3.99 12.91; O65 5.42 6.50 14.86; H66 6.96 3.95 14.45; H67 6.07 7.15 15.15"}, "notes_on_the_results": {"doubts": ["The program warned of the electronic state or energy of the lowest product (unconfirmed nonmagnetic state).", "The program warned of the electronic state or energy of the surface before the step (unconfirmed nonmagnetic state).", "The program warned of the electronic state or energy of the path's start (unconfirmed nonmagnetic state).", "The program warned of the electronic state or energy of the saddle (unconfirmed nonmagnetic state).", "The program warned of the electronic state or energy of the path's end (unconfirmed nonmagnetic state)."]}, "run_times": ["search for the step's paths with the learned potential PET-MAD and D3(BJ) (67 atoms): 1,360 s on 16 vCPUs (AMD EPYC).", "first guesses at the step's saddles with the learned potential PET-MAD and D3(BJ) (67 atoms): 206 s on 16 vCPUs (AMD EPYC).", "searches for saddles and their ends with a learned potential, and not DFT, 3 runs (67 atoms): 7 to 70 s each on one shared H100.", "turning groups about their bonds, with no energies: 3 s on 4 vCPUs (AMD EPYC).", "relaxations with a learned potential, and not DFT, 2 runs (67 atoms): 9 to 36 s each on one shared H100.", "checks of the proposed structures with the learned potential PET-MAD and D3(BJ), 2 runs (67 atoms): 33 to 59 s each on 8 vCPUs (AMD EPYC, Intel Xeon).", "r²SCAN+rVV10 relaxation in our DFT code, with the learned potential PET-MAD choosing the steps, 7 runs (64 to 67 atoms): 132 to 536 s each on 16 vCPUs (AMD EPYC, Intel Xeon).", "r²SCAN+rVV10 single point in our DFT code, with a search for lower electronic states, 10 runs (64 to 67 atoms): 1,340 to 5,489 s each on 16 vCPUs (AMD EPYC, Intel Xeon).", "r²SCAN+rVV10 relaxation of a molecule in our DFT code, with the learned potential PET-MAD choosing the steps (3 atoms): 19 s on 8 vCPUs (AMD EPYC).", "r²SCAN+rVV10 single point of a molecule in our DFT code, with a search for lower electronic states (3 atoms): 15 s on 8 vCPUs (AMD EPYC).", "r²SCAN+rVV10 search for saddles and their ends in our DFT code, with the learned potential PET-MAD choosing the steps (67 atoms): 2,611 s on 16 vCPUs (AMD EPYC).", "search for the lowest product with the learned potential PET-MAD and D3(BJ) (67 atoms): 163 s on 16 vCPUs (Intel Xeon).", "rev-vdW-DF2 single point in our DFT code, with a search for lower electronic states, 2 runs (64 to 67 atoms): 267 to 557 s each on 16 vCPUs (AMD EPYC, AMD EPYC 9755).", "RPBE single point in our DFT code, with a search for lower electronic states, 2 runs (64 to 67 atoms): 257 to 918 s each on 16 vCPUs (AMD EPYC, Intel Xeon).", "rev-vdW-DF2 single point of a molecule in our DFT code, with a search for lower electronic states (3 atoms): 21 s on 8 vCPUs (AMD EPYC).", "RPBE single point of a molecule in our DFT code, with a search for lower electronic states (3 atoms): 11 s on 8 vCPUs (AMD EPYC).", "rev-vdW-DF2 single points on 3 structures in our DFT code, with a search for lower electronic states (67 atoms): 3,004 s on 16 vCPUs (Intel Xeon Platinum 8124M).", "RPBE single points on 3 structures in our DFT code, with a search for lower electronic states (67 atoms): 1,311 s on 16 vCPUs (Intel Xeon 6975P-C).", "r²SCAN+rVV10 force constants by finite differences in our DFT code, 4 runs (64 to 67 atoms): 1,236 to 2,060 s each on 16 vCPUs (AMD EPYC, AMD EPYC 9755, Intel Xeon, Intel Xeon 6975P-C).", "r²SCAN+rVV10 force constants by finite differences in our DFT code (3 atoms): 71 s on 8 vCPUs (AMD EPYC)."]}